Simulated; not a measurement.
{"formula": "CaCuIn", "space_group": "Pnma", "property": "Bader charges", "method": {"name": "r²SCAN, with Bader's analysis of the density", "program": "our DFT code", "known_error": "In our tests on over 100 crystals, our DFT code's and VASP's mean charges of an element differed by 0.01 e in the median, and by about 0.3 e at most, in perchlorates, where our DFT code's match a calculation with all the electrons."}, "notes": ["A Bader charge is not an oxidation state: in a salt it's usually smaller, and in an alloy it also counts how the atoms share the space.", "Our own script averages the atoms' charges, and gives any maximum of the density on a bond between two like atoms of a non-metal or metalloid to those atoms.", "Electrons between the atoms, as in an electride, count as an atom's unless the density has a maximum there."], "values": {"mean_charges_e": {"Ca": 1.35, "Cu": -0.84, "In": -0.52}, "mean_basin_volumes_Å3": {"Ca": 14.8, "Cu": 22.9, "In": 28.5}}, "structure": {"cell": {"a": 7.272, "b": 4.503, "c": 8.084}, "sites": [["Ca", "4c", 0.0249, 0.25, 0.1812], ["Cu", "4c", 0.2853, 0.25, 0.8788], ["In", "4c", 0.1558, 0.25, 0.5634]], "relaxed_in": "r²SCAN", "starting_structure": "a calculated one from the Alexandria database"}, "ground_state": {"method": "r²SCAN", "program": "our DFT code", "energy_above_hull_meV_per_atom": 30, "magnetic_order": "none"}, "run_times": {"this_property": ["Our DFT code, r²SCAN single point with Bader charges (12 atoms, 320 k-points): 44 s on 4 vCPUs (AMD EPYC)."]}}